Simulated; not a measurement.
{"formula": "Y3MnC3", "space_group": "Cmcm", "property": "plasma frequency and Fermi velocity", "method": {"name": "r²SCAN", "program": "The DFT code and BoltzTraP2 26.3.1", "known_error": "In our tests on 28 metals, its plasma frequencies missed the measured ones by 13% in the median and were mostly too high, most of all in the magnets Fe and FeSn, at 1.7 and 2.6 times the measured."}, "notes": ["BoltzTraP2 interpolated the bands from 360 irreducible k-points. The sums over the Fermi surface are at 300 K, without spin–orbit coupling. The plasma frequency is Drude's, unscreened. All electrons are taken to have one mean free path λ, which isn't calculated. Correlations that make electrons heavier are left out.", "These are the figures of the magnetic order that is given, and can change much with that order.", "The remaining notes are on the crystal's structure and ground state.", "r²SCAN can give a metal moments that are too large, or that the real one lacks, and can choose the wrong order."], "values": {"plasma_frequency_eV": 1.71, "rms_fermi_velocity_1e5_m_per_s": 2.32, "resistivity_times_mean_free_path_1e-16_ohm_m2": 42.8, "lowest_plasma_frequency_eV": 1.59, "highest_plasma_frequency_eV": 1.81, "resistivity_times_mean_free_path_along_best_axis_1e-16_ohm_m2": 35.8, "resistivity_times_mean_free_path_along_worst_axis_1e-16_ohm_m2": 49.7}, "structure": {"cell": {"a": 8.469, "b": 10.344, "c": 5.102}, "sites": [["Y", "4c", 0, 0.1077, 0.25], ["Y", "8g", 0.2104, 0.3802, 0.25], ["Mn", "4c", 0, 0.6969, 0.25], ["C", "4c", 0, 0.8743, 0.25], ["C", "8g", 0.1945, 0.6272, 0.25]], "relaxed_in": "r²SCAN", "starting_structure": "a calculated one from the Alexandria database"}, "ground_state": {"method": "r²SCAN", "program": "dft", "energy_above_hull_meV_per_atom": 22, "magnetic_order": "antiferromagnetic"}, "notes_on_the_results": {"notes": ["The plasma frequency is 1.81 eV along c, 1.74 along a and 1.59 along b, with a root mean square of 1.71. On their own k-mesh, these sums have 0.33 states per eV and atom at the Fermi level.", "The resistivity times λ is 35.8 × 10⁻¹⁶ Ω m² along c, 45.5 along a and 49.7 along b, with a harmonic mean of 42.8."]}, "run_times": {"this_property": ["r²SCAN single point with band energies, 5 runs (28 atoms, 210 k-points, spin-polarised): from 56 s (bands at 52 k-points) to 3.3 min (bands at 320 k-points) on 16 vCPUs (AMD EPYC), summing to 9.6 min.", "BoltzTraP2, band interpolation and Boltzmann transport, 3 runs (28 atoms, 20 bands): from 3 s (52 irreducible k-points) to 5 s (360 irreducible k-points) on 4 vCPUs (AMD EPYC), summing to 11 s.", "Together these used 2.6 vCPU-hours."]}}